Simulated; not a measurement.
{"formula": "Sc2NiSe", "space_group": "Cmcm", "property": "electric field gradients and quadrupole couplings", "method": {"name": "r²SCAN", "program": "our DFT code", "known_error": "In our tests on 74 crystals, 83 quadrupole couplings of various elements lay typically 10% from the measured ones, and within 25% four times in five, though small ones can be far off."}, "notes": ["The gradients are for atoms at rest. Vzz is the tensor's principal value of largest size. A coupling is the size of eQVzz/h, for the isotope's tabulated quadrupole moment Q (Stone, IAEA, INDC(NDS)-0833, 2021). A site's number counts its element's sites in the structure's order.", "The gradient at Ni is less sure than the known error says. In our repeats of gradients over 0.3 × 10²¹ V/m² that passed our other checks, our DFT code's and VASP's sizes differed by over a quarter at 17 of 48 sites of Ni and 12 of 44 of Ir, against 4% of all others."], "caution": "Some of these results are doubtful; see the notes after them.", "values": {"sites": {"Sc1": {"Vzz_1e21_V_per_m2": 2.13, "asymmetry": 0.46, "Vzz_axis": "along b (towards a neighbouring Se)", "isotope": "45Sc", "quadrupole_coupling_size_MHz": 11.3, "highest_NQR_line_MHz": 2.37}, "Sc2": {"Vzz_1e21_V_per_m2": -0.84, "asymmetry": 0.57, "Vzz_axis": "along b (along its bonds to Ni and Se)", "isotope": "45Sc", "quadrupole_coupling_size_MHz": 4.44, "highest_NQR_line_MHz": 0.92}, "Ni": {"Vzz_1e21_V_per_m2": -4.15, "asymmetry": 0.53, "isotope": "61Ni", "quadrupole_coupling_size_MHz": 16.3, "highest_NQR_line_MHz": 8.5}, "Se": {"Vzz_1e21_V_per_m2": 2.92, "asymmetry": 0.14}}}, "structure": {"cell": {"a": 3.668, "b": 20.467, "c": 3.956}, "sites": [["Sc", "4c", 0, 0.059, 0.25], ["Sc", "4c", 0, 0.3348, 0.25], ["Ni", "4c", 0, 0.4629, 0.25], ["Se", "4c", 0, 0.1923, 0.25]], "relaxed_in": "r²SCAN", "starting_structure": "a calculated one from the Alexandria database"}, "ground_state": {"method": "r²SCAN", "program": "our DFT code", "energy_above_hull_meV_per_atom": 40, "magnetic_order": "none"}, "notes_on_the_results": {"notes": ["At Ni and Se, a coarser mesh of k-points may change the gradient by up to a quarter, or by 0.04 × 10²¹ V/m² where it is small."]}, "run_times": {"this_property": ["Our DFT code, r²SCAN single point with electric field gradients, 2 runs (8 atoms): 17 s (2,700 k-points) and 17 s (1,280 k-points) on 16 vCPUs (AMD EPYC)."]}}